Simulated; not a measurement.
{"material": "amorphous SiO₂/largely crystalline HfO₂ with an oxide layer of B, at 10.9×10¹⁴ cations/cm²", "family": "thinner and thicker dipole layers between amorphous silica and largely crystalline hafnia", "design": {"dopant": "B", "codopant": null, "share": 50, "cations": 12}, "added_cations_1e14_per_cm2": {"B": 10.88}, "method": "Learned potentials made this structure. NEP89 quenched the two films, and PET-MAD relaxed them, and then, with every mass set to 25 u, melted the middle of the stack at 5000 K, held it at 3200 K for 4.5 ps, cooled it to 1400 K in 9 ps and then to 100 K, and relaxed it. r²SCAN at 500 eV (PAW, Γ point, dipole correction) then relaxed it for up to 12 steps, towards 0.12 eV/Å. Atoms tagged 0 stayed where the potentials put them, and those tagged 2 moved as one body. The undoped stacks' and crystalline oxides' values were calculated beforehand in the DFT code, with the same PAW files. A threshold shift is the vacuum step of a blank, which is the same stack with a layer of HfO₂, less this stack's. The blank's layer has as many cations as this one. What HSE06 adds to the blank is taken from a blank with eight. No cell was tested for whether bonds still join the silica to the hafnia.", "check_against_measurements": "At this dose the method failed its check. With La, Al and Y, mean shifts from the blank were 0.37 V off, where predicting no shift gives 0.29, though the three came out in the measured order. From the stack with no layer, which wasn't the check's zero, they were 0.20 V off. The measured values were interpolated or scaled from other doses, and the other elements and quantities are unchecked at this one. No measured shift was compared for B.", "limits": "There is no silicon channel, gate metal or fixed charge, and the layer was put at the interface by hand. The potentials have no explicit long-range electrostatics. PET-MAD's energies favour large dipoles more than r²SCAN's do, so it probably exaggerates differences between layers. The slab's free faces can set its gap. The melt's height is fixed by an assumed volume for each oxide, which the added thickness mostly repeats.", "note": "This is one small glass. Its step scatters from glass to glass by 0.6 to 1.2 V, depending on the layer, so only the mean of many is a prediction. A state's shares are as the DFT code divides it among the atoms, and another division would give other shares.", "zero_of_the_shifts": "The blank only adds HfO₂ to HfO₂, which should shift nothing, yet its vacuum step lies 0.41 ± 0.05 V from that of the stack with no layer, for an unknown cause. So the zero of these shifts is unsure by about that much, and those from the blank were mostly more negative than the measured ones. This layer's mean shift is negative from the blank and positive from the stack with no layer, so the calculation doesn't show which way it moves a threshold.", "threshold_shift_of_all_cells_V": {"mean": -0.184, "standard_error": 0.105, "cells": 127, "mean_from_the_stack_with_no_layer": 0.22}, "r2SCAN": {"vacuum_step_hafnia_less_silica_eV": -3.027, "slab_gap_eV": 3.559, "highest_filled_state_shares": {"O": 0.96, "Si": 0.04, "Hf": 0.0, "B": 0.0}, "lowest_empty_state_shares": {"O": 0.4, "Si": 0.0, "Hf": 0.6, "B": 0.0}, "threshold_shift_V": 1.051, "largest_force_left_eV_per_angstrom": 0.229, "dopants": {"B": {"effective_coordination_number": 2.9, "oxygen_bond_angstrom": 1.357, "share_of_its_oxygens_on_Si": 0.24, "share_of_its_oxygens_on_Hf": 0.32}}, "Si_O_Si_bridges": 45, "oxygens_on_one_Si": 6, "O_O_bonds": 0}, "structure_from_the_learned_potentials": {"cell_angstrom": [10.5, 10.5, 30.0], "elements": "O O Si O Si O O O O O Si Si O O O O O O O Si O O Si O O O O O Si O O O O Si O Si O Si O O Si O O O Si O O O Si O Si Si Si Si Si O O O O O O O O O Si Si Si Si O Si O Si Hf O O O Hf Hf O O O O O O Hf Hf O O O O O O O O O O O O O O O Hf Hf O O Hf Hf O O Hf Hf O O O Hf O O Hf Hf Hf O Hf O O O O O Hf O O Hf Hf O Hf O O O O Hf Hf O O Hf Hf B O B O B B O O O O O B O O O B B B O B B B O O O O O O B O", "tags": "000100110111100000111011001101010000010101100100101111111100111110000000112212212121222121111221222222112111122221221122112121122211211112121112111111111111111111111111111111", "positions_angstrom": [[3.497, 2.172, 6.376], [4.709, 10.22, 8.703], [0.591, 2.062, 8.738], [7.549, 2.641, 9.469], [2.102, 1.363, 6.386], [1.678, 7.81, 5.278], [0.682, 2.197, 10.318], [3.271, 3.499, 11.91], [9.574, 1.588, 8.394], [8.596, 0.599, 10.69], [6.817, 4.012, 9.854], [8.016, 6.38, 11.597], [5.457, 3.645, 10.634], [1.025, 2.388, 5.72], [9.637, 4.157, 6.469], [4.038, 8.484, 5.93], [7.383, 0.137, 8.345], [5.687, 0.768, 6.536], [4.842, 7.65, 10.932], [4.288, 4.538, 11.282], [10.465, 5.901, 10.216], [10.448, 8.305, 9.011], [4.6, 1.002, 9.683], [7.597, 4.977, 10.879], [1.365, 6.654, 7.658], [8.922, 6.267, 8.089], [8.348, 7.436, 10.394], [2.35, 7.813, 9.926], [2.509, 8.99, 6.036], [8.763, 10.475, 13.305], [2.26, 10.498, 5.511], [3.252, 1.244, 10.533], [4.19, 7.248, 8.307], [8.236, 1.189, 9.213], [9.948, 6.637, 5.743], [6.011, 10.142, 7.677], [7.526, 5.428, 6.049], [3.786, 7.06, 9.851], [5.747, 3.474, 6.451], [1.499, 6.632, 17.106], [4.978, 2.168, 6.99], [5.462, 3.828, 15.002], [6.888, 7.056, 12.533], [4.911, 2.234, 8.633], [9.001, 5.64, 6.597], [6.251, 9.87, 13.157], [5.216, 6.1, 6.411], [1.629, 1.094, 7.934], [0.523, 2.723, 11.844], [0.963, 3.523, 8.098], [5.264, 7.034, 12.395], [9.541, 6.994, 9.396], [5.794, 0.749, 12.405], [3.143, 1.901, 12.038], [7.512, 9.968, 14.223], [3.6, 5.478, 10.15], [4.87, 5.473, 12.436], [1.642, 1.809, 12.621], [6.573, 4.87, 8.504], [2.074, 9.091, 7.589], [7.046, 1.774, 12.584], [5.712, 0.626, 10.793], [9.586, 2.335, 12.437], [4.336, 1.248, 12.933], [8.521, 1.162, 12.222], [6.244, 4.941, 6.896], [4.938, 7.596, 6.938], [1.471, 7.997, 8.584], [6.199, 8.6, 7.211], [1.042, 6.544, 6.059], [1.518, 5.007, 5.776], [0.704, 3.779, 6.495], [9.717, 7.22, 20.688], [3.153, 0.844, 18.98], [6.358, 6.469, 22.907], [9.858, 3.946, 22.717], [6.36, 1.544, 20.706], [8.108, 5.354, 23.199], [8.104, 9.233, 24.653], [7.827, 8.17, 20.338], [6.358, 3.945, 22.715], [8.169, 0.465, 21.122], [2.858, 6.469, 22.908], [1.576, 5.15, 15.228], [4.607, 5.355, 23.199], [1.106, 0.106, 23.185], [8.111, 6.794, 24.719], [9.898, 8.373, 16.52], [9.857, 1.226, 22.899], [2.524, 3.607, 19.694], [8.198, 5.764, 21.112], [4.906, 2.877, 20.295], [4.536, 0.455, 21.133], [4.605, 9.234, 24.657], [4.608, 6.794, 24.722], [1.1, 1.114, 21.076], [6.355, 9.197, 22.703], [4.606, 3.98, 24.668], [9.858, 6.472, 22.897], [4.605, 1.538, 24.714], [9.858, 9.2, 22.701], [6.358, 7.944, 24.289], [4.437, 4.534, 19.278], [4.831, 8.169, 20.515], [2.858, 9.195, 22.703], [8.368, 4.547, 19.273], [9.77, 1.84, 20.559], [9.506, 0.866, 18.925], [7.822, 2.895, 20.279], [1.106, 5.354, 23.198], [9.858, 7.942, 24.284], [1.108, 3.98, 24.67], [1.107, 1.538, 24.716], [2.979, 5.973, 19.118], [2.858, 7.943, 24.29], [2.856, 1.221, 22.897], [7.035, 2.147, 17.085], [4.304, 9.768, 19.26], [9.857, 2.688, 24.297], [6.357, 2.687, 24.295], [2.865, 1.007, 15.607], [0.891, 8.436, 17.803], [8.106, 3.98, 24.671], [10.152, 8.74, 19.443], [2.856, 3.945, 22.714], [4.563, 5.697, 21.114], [7.87, 9.148, 17.376], [4.606, 0.105, 23.183], [1.102, 6.793, 24.719], [6.357, 1.222, 22.901], [8.251, 9.84, 19.144], [2.94, 1.848, 20.588], [8.107, 1.538, 24.717], [2.985, 7.18, 20.702], [1.093, 6.346, 21.021], [6.39, 5.472, 19.253], [9.834, 6.068, 19.034], [1.106, 9.233, 24.656], [1.15, 4.907, 18.857], [8.107, 0.108, 23.184], [6.315, 0.174, 19.274], [2.475, 8.627, 19.44], [6.355, 6.86, 20.726], [2.857, 2.687, 24.293], [6.389, 1.28, 16.242], [9.406, 5.963, 12.347], [10.409, 1.987, 15.61], [5.036, 1.257, 16.426], [8.259, 2.722, 16.823], [3.845, 7.424, 14.741], [10.254, 3.661, 19.79], [4.35, 7.718, 13.516], [2.51, 7.233, 14.958], [0.572, 3.06, 15.078], [0.608, 4.337, 11.887], [5.028, 3.969, 16.137], [9.118, 2.084, 16.005], [1.883, 9.779, 16.86], [8.499, 3.907, 17.446], [4.099, 0.468, 15.841], [1.871, 6.346, 15.794], [1.07, 4.047, 15.85], [4.95, 8.833, 17.691], [10.342, 5.398, 11.497], [8.607, 8.721, 16.307], [1.745, 0.356, 16.038], [7.031, 0.572, 15.301], [1.094, 3.929, 17.21], [0.483, 0.765, 15.731], [4.686, 7.376, 15.848], [4.572, 4.158, 17.34], [4.368, 9.661, 15.536], [4.718, 8.632, 16.389], [8.012, 8.68, 15.05]]}, "structure_after_r2SCAN": {"cell_angstrom": [10.5, 10.5, 30.0], "elements": "O O Si O Si O O O O O Si Si O O O O O O O Si O O Si O O O O O Si O O O O Si O Si O Si O O Si O O O Si O O O Si O Si Si Si Si Si O O O O O O O O O Si Si Si Si O Si O Si Hf O O O Hf Hf O O O O O O Hf Hf O O O O O O O O O O O O O O O Hf Hf O O Hf Hf O O Hf Hf O O O Hf O O Hf Hf Hf O Hf O O O O O Hf O O Hf Hf O Hf O O O O Hf Hf O O Hf Hf B O B O B B O O O O O B O O O B B B O B B B O O O O O O B O", "tags": "000100110111100000111011001101010000010101100100101111111100111110000000112212212121222121111221222222112111122221221122112121122211211112121112111111111111111111111111111111", "positions_angstrom": [[3.497, 2.172, 6.376], [4.709, 10.22, 8.703], [0.591, 2.062, 8.738], [7.534, 2.635, 9.471], [2.102, 1.363, 6.386], [1.678, 7.81, 5.278], [0.694, 2.228, 10.317], [3.241, 3.52, 11.859], [9.574, 1.588, 8.394], [8.587, 0.644, 10.716], [6.816, 4.014, 9.849], [8.027, 6.368, 11.584], [5.452, 3.674, 10.637], [1.025, 2.388, 5.72], [9.637, 4.157, 6.469], [4.038, 8.484, 5.93], [7.383, 0.137, 8.345], [5.687, 0.768, 6.536], [4.823, 7.653, 10.964], [4.268, 4.565, 11.256], [10.474, 5.923, 10.205], [10.448, 8.305, 9.011], [4.596, 1.0, 9.682], [7.624, 4.961, 10.874], [1.365, 6.654, 7.658], [8.922, 6.267, 8.089], [8.341, 7.431, 10.386], [2.351, 7.834, 9.929], [2.509, 8.99, 6.036], [8.787, 10.728, 13.372], [2.26, 10.498, 5.511], [3.243, 1.236, 10.535], [4.19, 7.248, 8.307], [8.236, 1.189, 9.213], [9.948, 6.637, 5.743], [6.011, 10.142, 7.677], [7.526, 5.428, 6.049], [3.783, 7.082, 9.85], [5.747, 3.474, 6.451], [1.629, 7.038, 17.296], [4.978, 2.168, 6.99], [5.648, 5.171, 15.207], [6.898, 7.028, 12.528], [4.911, 2.234, 8.633], [9.001, 5.64, 6.597], [6.286, 10.062, 13.312], [5.216, 6.1, 6.411], [1.629, 1.094, 7.934], [0.535, 2.805, 11.816], [0.963, 3.523, 8.098], [5.279, 7.022, 12.411], [9.538, 7.001, 9.384], [5.787, 0.841, 12.417], [3.11, 1.932, 12.013], [7.56, 10.284, 14.338], [3.593, 5.497, 10.126], [4.812, 5.486, 12.444], [1.614, 1.861, 12.625], [6.573, 4.87, 8.504], [2.074, 9.091, 7.589], [7.016, 1.908, 12.533], [5.688, 0.614, 10.822], [9.557, 2.509, 12.37], [4.321, 1.338, 12.935], [8.509, 1.316, 12.198], [6.244, 4.941, 6.896], [4.938, 7.596, 6.938], [1.471, 7.997, 8.584], [6.199, 8.6, 7.211], [1.042, 6.544, 6.059], [1.518, 5.007, 5.776], [0.704, 3.779, 6.495], [9.906, 7.753, 20.804], [3.334, 1.421, 19.121], [6.544, 7.065, 23.07], [10.044, 4.542, 22.88], [6.542, 2.09, 20.864], [8.293, 5.95, 23.362], [8.289, 9.829, 24.816], [8.021, 8.736, 20.52], [6.544, 4.54, 22.878], [8.35, 1.021, 21.285], [3.043, 7.064, 23.071], [2.035, 5.542, 15.453], [4.793, 5.95, 23.362], [1.292, 0.702, 23.348], [8.296, 7.39, 24.882], [10.039, 8.797, 16.665], [10.042, 1.821, 23.062], [2.708, 4.157, 19.842], [8.383, 6.322, 21.272], [5.088, 3.437, 20.474], [4.719, 1.01, 21.285], [4.791, 9.83, 24.82], [4.793, 7.389, 24.885], [1.282, 1.675, 21.24], [6.54, 9.793, 22.866], [4.791, 4.576, 24.831], [10.043, 7.067, 23.06], [4.791, 2.134, 24.876], [10.043, 9.796, 22.864], [6.544, 8.539, 24.452], [4.62, 5.1, 19.469], [5.039, 8.72, 20.573], [3.043, 9.79, 22.866], [8.532, 5.079, 19.412], [9.945, 2.386, 20.693], [9.665, 1.417, 19.071], [7.999, 3.455, 20.468], [1.292, 5.95, 23.361], [10.043, 8.538, 24.447], [1.294, 4.576, 24.833], [1.292, 2.133, 24.879], [3.149, 6.516, 19.284], [3.043, 8.539, 24.453], [3.042, 1.817, 23.06], [6.96, 2.856, 16.801], [4.484, 10.338, 19.352], [10.043, 3.283, 24.46], [6.542, 3.282, 24.458], [2.75, 1.616, 15.632], [1.048, 8.928, 17.902], [8.292, 4.576, 24.834], [10.33, 9.259, 19.542], [3.041, 4.54, 22.877], [4.751, 6.28, 21.281], [8.05, 9.617, 17.559], [4.791, 0.701, 23.346], [1.288, 7.389, 24.882], [6.542, 1.817, 23.064], [8.427, 10.378, 19.286], [3.124, 2.4, 20.732], [8.292, 2.134, 24.88], [3.166, 7.75, 20.819], [1.281, 6.95, 21.205], [6.574, 6.035, 19.423], [10.017, 6.585, 19.182], [1.291, 9.828, 24.818], [1.328, 5.404, 18.934], [8.292, 0.704, 23.347], [6.51, 0.759, 19.405], [2.677, 9.173, 19.535], [6.55, 7.417, 20.883], [3.043, 3.283, 24.456], [6.383, 1.911, 15.987], [9.423, 5.986, 12.342], [10.431, 2.632, 15.674], [5.021, 2.045, 15.908], [8.226, 3.369, 16.74], [4.157, 7.827, 14.876], [10.419, 4.191, 19.908], [4.466, 7.772, 13.571], [2.858, 7.712, 15.345], [0.744, 3.609, 15.156], [0.673, 4.41, 11.883], [5.206, 4.949, 16.326], [9.107, 2.88, 15.846], [1.886, 10.388, 17.002], [8.511, 4.374, 17.628], [4.033, 1.147, 15.662], [2.181, 6.76, 16.033], [1.35, 4.485, 15.982], [5.048, 9.686, 17.643], [10.37, 5.444, 11.489], [8.741, 9.155, 16.467], [1.688, 0.967, 16.191], [7.11, 0.956, 15.369], [1.254, 4.339, 17.344], [0.398, 1.398, 16.022], [5.089, 8.156, 15.84], [4.717, 4.798, 17.525], [4.297, 10.319, 15.488], [4.844, 9.4, 16.342], [8.111, 9.071, 15.242]]}, "run_times": ["melt and quench of 2 cells with the learned potential PET-MAD, 64 runs (174 atoms): 2,327 to 4,877 s each on 4 vCPUs (AMD EPYC, Intel Xeon).", "r²SCAN relaxation, 128 runs (174 atoms): 106 to 581 s each on 16 vCPUs (AMD EPYC, Intel Xeon).", "HSE06 single point, 4 runs (174 atoms): 406 to 969 s each on 16 vCPUs (AMD EPYC, Intel Xeon)."]}